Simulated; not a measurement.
{"formula": "Ba2VI6", "space_group": "P2_1/c", "property": "electric field gradients and quadrupole couplings", "method": {"name": "r²SCAN+U+rVV10 (U = 1 eV on V)", "program": "dft", "known_error": "In our tests on 74 crystals, none a known magnet or with a U, 83 quadrupole couplings lay typically 10% from the measured ones, but small ones can be far off, and in four salts with nearly degenerate d orbitals Fe's Mössbauer splittings were mostly 1.6 to 3 times too large."}, "notes": ["The gradients are for atoms at rest. Vzz is the tensor's principal value of largest size. A coupling is the size of eQVzz/h, for the isotope's tabulated quadrupole moment Q (Stone, IAEA, INDC(NDS)-0833, 2021). A site's number counts its element's sites in the structure's order.", "Spin–orbit coupling is left out, which can move the gradients at and beside I. In our tests it moved some heavy elements' by next to nothing, and Bi's in Bi₂Se₃ by over half.", "The gradients are those of the magnetic state, whose order, uneven filling of the orbitals or slight distortion can give a site a gradient or an asymmetry that the structure's symmetry forbids. Where it makes a site's atoms differ, the largest is given. An NQR line leaves out the hyperfine field of that order, which would split it.", "The remaining notes are on the crystal's structure and ground state.", "In our tests on five chlorides and bromides, the gap in r²SCAN with a U was up to 1.5 eV too narrow.", "r²SCAN+U+rVV10 can choose the wrong magnetic order, or give one to a crystal that really has none."], "caution": "Some of these results are doubtful; see the notes after them.", "values": {"sites": {"Ba": {"Vzz_1e21_V_per_m2": -3.51, "asymmetry": 0.63, "isotope": "137Ba", "quadrupole_coupling_size_MHz": 20.0, "highest_NQR_line_MHz": 10.7}, "V": {"Vzz_1e21_V_per_m2": 1.26, "asymmetry": 0.96, "isotope": "51V", "quadrupole_coupling_size_MHz": 1.59, "highest_NQR_line_MHz": 0.306}, "I1": {"Vzz_1e21_V_per_m2": 12.2, "asymmetry": 0.74, "Vzz_axis": "along c", "isotope": "127I", "quadrupole_coupling_size_MHz": 202, "highest_NQR_line_MHz": 55.9}, "I2": {"Vzz_1e21_V_per_m2": -17.9, "asymmetry": 0.81, "Vzz_axis": "at 76° to its shortest bond (to V)", "isotope": "127I", "quadrupole_coupling_size_MHz": 298, "highest_NQR_line_MHz": 81.2}, "I3": {"Vzz_1e21_V_per_m2": 9.78, "asymmetry": 0.75, "Vzz_axis": "towards a neighbouring V", "isotope": "127I", "quadrupole_coupling_size_MHz": 163, "highest_NQR_line_MHz": 44.9}}}, "structure": {"cell": {"a": 7.48, "b": 8.692, "c": 13.142, "beta": 124.02}, "sites": [["Ba", "4e", 0.2893, 0.1069, 0.7448], ["V", "2a", 0, 0, 0], ["I", "4e", 0.1547, 0.0166, 0.2534], ["I", "4e", 0.2116, 0.7025, 0.0477], ["I", "4e", 0.3703, 0.1708, 0.0479]], "relaxed_in": "r²SCAN+U+rVV10 (U = 1 eV on V)", "starting_structure": "a calculated one from the Alexandria database"}, "ground_state": {"method": "r²SCAN+U+rVV10", "program": "dft", "energy_above_hull_meV_per_atom": 7, "magnetic_order": "ferromagnetic", "kind_of_order_is_decided_in_this_method": false}, "notes_on_the_results": {"notes": ["By Löwdin's projections, I1's p orbital along the axis of Vzz holds 1.75 electrons, and the two across it 1.82 each on average; I2's p orbital along the axis of Vzz holds 1.87 electrons, and the two across it 1.76 each on average; I3's p orbital along the axis of Vzz holds 1.76 electrons, and the two across it 1.80 each on average. These counts move charge from anions to cations, so they compare only between sites with like neighbours, and to about 0.03 electron. In our tests an imbalance of under 0.2 electron followed the gradient poorly.", "Where the asymmetry is near 1, Vzz's sign and axis say little.", "The remaining notes are on the crystal's structure and ground state.", "The magnetic order is undecided, since the lowest states are too close to rank with confidence. The spins lie 7.5 Å or more apart and hardly couple, so they would be paramagnetic at all but the lowest temperatures.", "The gap depends on the order: in r²SCAN+U+rVV10 and on the same k-points, another state, with opposed spins and no net moment, has a gap that is 0.12 eV wider."]}, "run_times": {"this_property": ["r²SCAN+U+rVV10 single point with electric field gradients (18 atoms, 60 k-points, spin-polarised): 2.2 min on 16 vCPUs (Intel Xeon).", "r²SCAN+U+rVV10 single point (18 atoms, 60 k-points, spin-polarised): 3.2 min on 16 vCPUs (Intel Xeon).", "Together these used 86 vCPU-minutes."]}}